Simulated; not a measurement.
{"formula": "KBaPuO4", "space_group": "I4mm", "property": "relaxed structure and formation energy", "method": {"name": "r²SCAN", "program": "dft", "known_error": "On compounds of Pa to Cm in our tests, with or without rVV10, it missed over 50 measured formation enthalpies by 0.07 to 0.08 eV per atom and 147 volumes by 2.2% on average."}, "notes": ["A learned potential took the relaxation's first steps, and DFT finished it. No distortion of lower symmetry was looked for, except any that an order of spins or orbitals brings, so the crystal may be unstable against one.", "The values with spin–orbit coupling rest on a further run, with no atom moved and the spins started along c. All the others leave it out. With Pa to Cm we haven't tested the coupling's effect on the formation energy against measurement, and it can differ much between functionals and between programs.", "The hull is built from a list of measured and predicted phases of these elements, in the same method. Most of those were relaxed by a learned potential and then loosely by DFT, which in a few left the potential's cell as it was.", "In our tests the cohesive energies of Th to Cm missed by up to 1 eV per atom.", "The density takes Pu's mass number as 244.", "A label such as O1 counts that element's sites, in the structure's order.", "The formation energy is relative to bcc K, bcc Ba, distorted δ-Pu (not its usual form, antiferromagnetic in r²SCAN, unlike the real metal) and O₂ molecules.", "Our list of phases has no other structure of this formula, so none was compared.", "A partly filled 5f shell has several states in r²SCAN, and a calculation can end in one that is up to 0.1 eV per atom above the lowest, with another gap and another ranking of the magnetic orders.", "The moments on plutonium are the spins alone, without the orbital moment, which opposes the spin and is usually as large or larger. The real moments on plutonium, and their order, may be quite different, or they may vanish.", "Plutonium has no stable isotope, so this crystal is radioactive.", "Its gap is called direct or indirect in the zone of the magnetic cell, which is twice as large as the crystal's primitive cell and folds its bands. r²SCAN puts the filled 5f levels of plutonium too high and the empty ones too low, so the real gap may be much wider than r²SCAN's, as it was by 1.5 to 2 eV in our tests of three dioxides.", "r²SCAN can choose the wrong magnetic order, or give one to a crystal that really has none."], "caution": "Some of these results are doubtful; see the notes after them.", "values": {"formation_energy_eV_per_atom": -2.866, "energy_above_hull_meV_per_atom": 0, "cohesive_energy_eV_per_atom": 5.36, "band_gap_eV": 0.83, "gap_is_direct": false, "least_direct_gap_eV": 1.15, "density_g_per_cm3": 6.37, "volume_Å3_per_atom": 18.03, "magnetic_order": "antiferromagnetic", "kind_of_order_is_decided_in_this_method": true, "net_moment_μB_per_formula_unit": 0.0, "formation_energy_with_spin_orbit_eV_per_atom": -2.911, "band_gap_with_spin_orbit_eV": 0.77, "dimensions_of_bonding": 3, "is_polar": true, "nearest_neighbours_Å": {"Pu–O": 1.99, "Ba–O": 2.61, "K–O": 2.66}, "neighbours": {"K": "9 O (1 at 2.66, 4 at 2.97 and 4 at 3.11 Å)", "Ba": "9 O (1 at 2.61, 4 at 2.83 and 4 at 3.11 Å)", "Pu": "6 O (1 at 1.99, 1 at 2.02 and 4 at 2.20 Å) [PuO₆ octahedron, uneven bonds, angles 86 to 94°]", "O1": "1 Pu at 1.99 Å, 1 Ba at 2.61 Å and 4 K at 3.11 Å", "O2": "1 Pu at 2.02 Å, 1 K at 2.66 Å and 4 Ba at 3.11 Å", "O3": "2 Pu at 2.20 Å (173° apart), 2 Ba at 2.83 Å and 2 K at 2.97 Å"}, "shortest_distances_of_other_pairs_Å": {"K–Pu": 3.62, "Ba–Pu": 3.66, "K–Ba": 3.78}, "lowest_mixture_of_other_formulas": [{"formula": "BaPuO3", "space_group": "Pnma", "share_of_atoms": 0.476, "formation_energy_eV_per_atom": -3.34, "structure_is_from": "the Materials Project"}, {"formula": "K5PuO6", "space_group": "C2/m", "share_of_atoms": 0.286, "formation_energy_eV_per_atom": -2.114, "structure_is_from": "Alexandria"}, {"formula": "KBa2PuO6", "space_group": "P2_1/c", "share_of_atoms": 0.238, "formation_energy_eV_per_atom": -2.764, "structure_is_from": "Alexandria"}], "energy_above_that_mixture_meV_per_atom": -13}, "structure": {"cell": {"a": 4.395, "c": 13.067}, "sites": [["K", "2a", 0, 0, 0], ["Ba", "2a", 0, 0, 0.2896], ["Pu", "2a", 0, 0, 0.6418], ["O", "2a", 0, 0, 0.4892], ["O", "2a", 0, 0, 0.7965], ["O", "4b", 0, 0.5, 0.1527]], "relaxed_in": "r²SCAN", "before_relaxation": {"source": "a calculated one from the Alexandria database", "space_group": "I4mm", "cell": {"a": 4.388, "c": 13.328}, "sites": [["K", "2a", 0, 0, 0], ["Ba", "2a", 0, 0, 0.2931], ["Pu", "2a", 0, 0, 0.6436], ["O", "2a", 0, 0, 0.4922], ["O", "2a", 0, 0, 0.7979], ["O", "4b", 0, 0.5, 0.1544]]}}, "notes_on_the_results": {"notes": ["Through its 9 O, Ba shares faces with 4 Ba and 4 Pu, and corners with 4 Ba and 1 Pu. Through its 6 O, Pu shares faces with 4 Ba, and corners with 1 Ba and 4 Pu (Pu–O–Pu 173°). That count leaves out K.", "The relaxed crystal is itself among the listed phases, one from Alexandria.", "In its magnetic order, a distortion shifts atoms by up to 0.01 Å, which is averaged out in the structure that is given."]}, "run_times": {"relaxation_and_ground_state": ["The learned potential PET-OMat, first guess at the structure, which DFT may not use (7 atoms): 12 s on 4 vCPUs (AMD EPYC).", "r²SCAN single point, 14 runs: from 21 s (7 atoms, 243 k-points, light settings) to 2.3 min (7 atoms, 800 k-points, spin-polarised) on 4 vCPUs (Intel Xeon), summing to 13 min.", "r²SCAN single point, 10 runs (14 atoms, spin-polarised): from 18 s to 4.2 min (both of those: 128 k-points, light settings) on 16 vCPUs, summing to 11 min.", "r²SCAN relaxation, 4 runs (spin-polarised): from 72 s (7 atoms, 288 k-points, 7 steps) to 3.2 min (14 atoms, 100 k-points, 7 steps) on 16 vCPUs, summing to 7.2 min.", "r²SCAN single point with band energies, 3 runs (14 atoms, spin-polarised): from 58 s (144 k-points, bands at 18 k-points) to 2.8 min (144 k-points, bands at 139 k-points) on 16 vCPUs, summing to 4.9 min.", "r²SCAN+SOC single point with band energies (14 atoms, 60 k-points, bands at 12 k-points): 1.7 min on 16 vCPUs (AMD EPYC).", "Together these used 7.6 vCPU-hours."]}}